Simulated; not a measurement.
{"material": "amorphous Sb₃₅Ge₇Se₅₈", "family": "selector and phase-change alloys", "design": {"base": "Se", "second": "Ge", "second_percent": 7, "third": "Sb", "third_percent": 35, "fourth": null, "fourth_percent": 0}, "nominal_atomic_percent": {"Ge": 7.0, "Sb": 35.0, "Se": 58.0}, "method": "One cell of this glass, which learned potentials quenched from the melt and DFT then relaxed. One cell's values scatter about the glass's. The melts were cooled under a load, which was chosen to bring six trial glasses near their measured densities. So fast a quench leaves more disorder than a real glass has, and the composition may really crystallise or unmix. VASP then calculated the cells in r²SCAN+rVV10 at one k-point, without spin. A cell counts as relaxed if no force is over 0.15 eV/Å. A learned potential proposes how the ions follow a strain or a field, and directions in which it slides are pinned. That can leave one cell's modulus a fifth too high. The moduli are Voigt's averages, an upper bound. Neighbours are counted within 0.4 Å of the sum of their covalent radii but not across four-membered rings, and their means are over the atoms. The mean bond length averages each kind of bond's median. The formation energy is from the elements' crystals and molecules, whose runs had their own cutoff and k-meshes, with no correction. The electrons' responses are plain r²SCAN's. The spectrum is of independent electrons on a finer mesh, with the empty bands raised by HSE06's shift. Tauc's line is fitted where α is 100,000 to 400,000 per cm. The index is at 1550 nm, from that spectrum alone. The index leaves out the defects' absorption, below the Tauc gap or under 0.25 eV in r²SCAN. A nearly gapless cell's index can be a fifth from the others'.", "check_against_measurements": {"summary": "Against measurements on chalcogenide films and glasses, this method's mean error, and its root-mean-square error in a change, were: density 3% low and 4% (32 cases, and 1 with no value); Young's modulus 14% low and 20% (32 cases); index 7% high and 11% (18 cases); dielectric constant κ 4% high and 24% (8 cases, and 2 with no value); Tauc gap 22% low and 29% (27 cases). Over amorphous materials of all sorts, they were 1% high and 2% for 50 bond lengths, and 1% high and 13% for 53 coordination numbers. Between like materials the Tauc gap did no better than predicting no change. There were too few cases to judge dielectric constant κ. No formation energy or thermal conductivity was compared.", "properties": {"density": {"bar": "met", "least_change_taken_as_resolved": "10%"}, "Young's modulus": {"bar": "missed, with an error in a change of 20%, against a bar of 13% and 44% for predicting no change", "least_change_taken_as_resolved": "22%"}, "refractive index": {"bar": "missed, with an error in a change of 11%, against a bar of 3.5% and 22% for predicting no change", "least_change_taken_as_resolved": "13%"}, "mean bond length": {"bar": "missed, with an error in a change of 2.7% among films, against a bar of 2% and 22% for predicting no change", "least_change_taken_as_resolved": "4%"}, "mean coordination number": {"bar": "missed, with an error in a change of 13% (15% among films), against a bar of 10% and 69% for predicting no change", "least_change_taken_as_resolved": "17%"}}, "failed": {"Tauc gap, between like materials": "an error in a change of 29%, against a bar of 9% and 24% for predicting no change"}}, "atoms_in_the_cell": {"Ge": 7, "Sb": 36, "Se": 59}, "density_g_per_cm3": 5.063, "youngs_modulus_gpa": 17.218, "mean_coordination": 2.608, "mean_bond_length_angstrom": 2.608, "formation_energy_ev_per_atom": -0.175, "bulk_modulus_gpa": 15.104, "shear_modulus_gpa": 6.572, "failures": [], "structure_from_the_learned_potential": {"cubic_cell_side_angstrom": 14.504, "positions_angstrom": {"Ge": [[11.975, 3.181, 7.361], [4.268, 1.657, 5.416], [9.142, 2.962, 12.719], [8.809, 4.94, 6.331], [11.243, 12.974, 7.521], [14.0, 0.564, 7.896], [12.359, 10.355, 5.186]], "Sb": [[0.169, 2.537, 10.819], [0.013, 5.577, 0.559], [7.477, 5.742, 10.182], [10.647, 12.135, 12.456], [13.746, 6.015, 10.819], [0.238, 12.389, 0.34], [10.91, 11.225, 0.679], [8.718, 0.776, 1.168], [3.795, 3.763, 13.087], [8.744, 10.846, 9.718], [5.278, 0.26, 13.69], [5.839, 9.326, 6.133], [6.791, 5.497, 13.916], [5.216, 13.48, 2.997], [4.024, 7.953, 9.397], [7.542, 1.826, 7.631], [0.709, 6.807, 4.1], [12.016, 2.031, 4.935], [3.589, 3.969, 8.073], [12.814, 1.47, 0.395], [13.496, 6.726, 7.11], [10.359, 6.84, 3.707], [7.616, 9.162, 0.544], [3.59, 4.96, 2.437], [4.343, 10.723, 3.26], [8.816, 12.011, 3.538], [8.02, 1.276, 4.777], [2.446, 1.493, 1.897], [5.14, 6.629, 5.345], [10.936, 5.784, 13.857], [3.997, 12.4, 7.663], [0.84, 11.904, 5.187], [12.845, 9.587, 9.316], [1.584, 0.563, 12.331], [4.364, 12.075, 11.413], [2.822, 9.335, 13.779]], "Se": [[3.419, 9.935, 6.902], [8.081, 11.506, 12.129], [4.902, 5.75, 10.625], [12.181, 4.757, 1.433], [11.419, 9.198, 3.388], [4.699, 10.491, 0.668], [0.452, 8.222, 10.166], [11.513, 7.457, 8.649], [3.447, 7.408, 3.437], [14.34, 1.065, 5.636], [10.596, 10.795, 6.757], [8.766, 3.997, 0.354], [3.124, 14.281, 4.478], [10.106, 4.349, 8.261], [13.359, 14.044, 13.206], [13.24, 10.38, 14.376], [1.495, 1.297, 8.925], [12.504, 5.723, 4.855], [8.158, 7.075, 12.378], [1.013, 4.411, 2.964], [3.252, 13.833, 0.655], [1.73, 10.992, 2.929], [10.185, 8.713, 0.379], [11.239, 3.823, 12.036], [5.295, 2.552, 0.442], [10.553, 14.466, 5.724], [5.053, 1.041, 7.595], [1.588, 4.752, 11.162], [6.442, 8.304, 8.543], [13.564, 12.742, 8.178], [6.658, 4.301, 7.307], [6.912, 13.044, 5.127], [14.452, 0.734, 2.32], [7.843, 12.792, 1.199], [10.931, 9.716, 11.207], [5.851, 2.498, 3.923], [4.152, 1.113, 11.511], [12.043, 1.404, 8.952], [7.301, 3.306, 11.267], [3.306, 5.944, 0.07], [14.428, 9.582, 6.114], [13.187, 7.163, 13.116], [2.402, 12.128, 9.705], [2.722, 3.395, 5.71], [3.211, 6.446, 7.194], [6.019, 12.229, 9.323], [7.004, 6.853, 1.619], [14.035, 4.336, 7.885], [1.552, 2.587, 14.119], [0.106, 7.841, 1.848], [9.07, 0.606, 13.058], [7.558, 9.777, 3.149], [13.034, 12.348, 4.104], [4.722, 9.476, 11.949], [8.912, 7.274, 5.857], [11.126, 0.18, 1.95], [9.346, 3.761, 4.382], [1.616, 11.436, 12.78], [9.723, 13.266, 9.318]]}}, "structure_relaxed_by_dft": {"cubic_cell_side_angstrom": 14.631, "positions_angstrom": {"Ge": [[12.129, 3.103, 7.52], [4.231, 1.559, 5.396], [9.402, 2.992, 12.822], [8.812, 4.899, 6.39], [11.343, 12.956, 7.458], [14.369, 0.487, 8.073], [12.174, 10.433, 5.26]], "Sb": [[0.295, 2.667, 10.931], [0.262, 5.723, 0.823], [7.528, 5.618, 10.23], [10.682, 12.096, 12.543], [13.842, 6.14, 10.727], [0.219, 12.357, 0.493], [10.89, 11.259, 0.701], [8.824, 0.77, 1.146], [3.721, 3.928, 13.386], [8.908, 10.812, 9.838], [5.401, 0.331, 13.699], [5.827, 9.698, 6.509], [6.947, 5.495, 13.978], [5.103, 13.64, 2.791], [4.089, 7.912, 9.551], [7.447, 1.949, 7.493], [1.376, 8.202, 3.833], [11.928, 1.976, 5.059], [3.678, 4.121, 7.967], [12.937, 1.442, 0.543], [13.651, 6.684, 6.846], [10.471, 6.93, 3.772], [7.648, 9.221, 0.588], [3.268, 4.438, 2.904], [4.294, 10.83, 3.245], [8.734, 12.161, 3.537], [8.037, 1.324, 4.637], [2.531, 1.66, 1.876], [5.308, 7.047, 5.379], [11.274, 5.927, 13.875], [3.553, 12.58, 8.107], [0.374, 12.508, 5.714], [13.039, 9.702, 9.147], [1.781, 0.631, 12.443], [4.604, 11.982, 11.627], [2.861, 9.082, 13.986]], "Se": [[3.343, 10.084, 7.174], [8.11, 11.577, 12.197], [4.937, 5.645, 10.666], [12.395, 5.114, 1.458], [11.905, 9.091, 3.377], [4.722, 10.332, 0.703], [0.482, 8.298, 9.972], [11.73, 7.566, 8.451], [3.881, 7.715, 3.279], [14.408, 0.762, 5.741], [10.256, 10.797, 6.571], [8.936, 4.029, 0.294], [3.128, 14.287, 4.457], [10.266, 4.276, 8.349], [13.647, 14.16, 13.503], [13.175, 10.563, 14.339], [1.659, 1.486, 9.041], [12.33, 5.51, 4.971], [8.257, 7.034, 12.334], [0.805, 5.192, 3.377], [3.413, 13.838, 0.195], [1.694, 10.956, 3.186], [10.223, 8.789, 0.308], [11.504, 3.849, 12.158], [5.179, 2.598, 0.485], [10.284, 0.217, 6.013], [5.122, 0.83, 7.489], [1.561, 4.967, 11.174], [6.484, 8.322, 8.679], [14.533, 12.776, 8.356], [6.325, 4.327, 7.207], [6.763, 13.142, 4.972], [14.6, 0.95, 2.453], [7.825, 12.934, 1.15], [10.986, 9.751, 11.268], [5.742, 2.511, 3.887], [4.224, 1.235, 11.553], [12.377, 1.251, 9.095], [7.499, 3.216, 11.395], [3.452, 5.805, 0.514], [14.198, 9.887, 6.437], [13.453, 7.218, 13.08], [2.347, 12.122, 10.339], [2.555, 3.186, 5.731], [3.278, 6.562, 7.026], [5.839, 12.344, 9.359], [7.182, 6.855, 1.552], [14.176, 4.357, 7.885], [1.514, 2.638, 14.25], [0.557, 8.297, 1.383], [9.434, 0.641, 13.193], [7.637, 9.818, 3.187], [12.824, 12.485, 4.276], [4.795, 9.358, 11.993], [9.039, 7.321, 5.885], [11.186, 0.156, 2.063], [9.57, 3.567, 4.396], [1.53, 11.164, 13.165], [9.702, 13.203, 9.302]]}}, "run_times": ["melt and quench on a learned NEP in LAMMPS, and an anneal on PET-MAD-S 1.6, 6 runs (98 to 102 atoms): 696 to 1,176 s each on 4 vCPUs (AMD EPYC, Intel Xeon).", "r²SCAN+rVV10 relaxation in VASP, 6 runs (98 to 102 atoms): 946 to 1,990 s each on 16 vCPUs (AMD EPYC, Intel Xeon).", "r²SCAN response to a field in VASP, 4 runs (98 to 102 atoms): 1,075 to 3,259 s each on 16 vCPUs (AMD EPYC, Intel Xeon).", "r²SCAN+rVV10 force constants in VASP, 4 runs (98 to 102 atoms): 559 to 883 s each on 16 vCPUs (AMD EPYC, Intel Xeon).", "r²SCAN+rVV10 elastic constants in VASP, 6 runs (98 to 102 atoms): 894 to 1,568 s each on 16 vCPUs (AMD EPYC, Intel Xeon).", "HSE06 levels in VASP, 4 runs (98 to 102 atoms): 146 to 250 s each on 16 vCPUs (AMD EPYC, Intel Xeon).", "r²SCAN optical spectrum in VASP, 4 runs (98 to 102 atoms): 421 to 579 s each on 16 vCPUs (AMD EPYC, Intel Xeon)."]}